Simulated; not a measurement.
{"series": "infrared bands: on α-cristobalite SiO₂(101) with 4.9 NH₂ per nm²: HfL₄ binds at N–H and loses L as HL", "what_changes": "the ligand L", "about": "These values are gathered from the members' own records, and the series may have further members that aren't given here. A pair of members is compared in the methods that have both. The methods disagree on it if two put it in opposite orders, each by more than any stated margin, and it's otherwise too close to tell if one is within that margin. Signs are counted likewise. A percentage is null where the mean size is within the margin. Agreement between methods doesn't show that they're right.", "quantities": [{"quantity": "the harmonic wavenumber of the mean N–H stretch of weakly hydrogen-bonded NH₂ on A and M, after the step, in cm⁻¹", "methods_and_checks": ["Plane-wave PAW DFT on slabs in VASP 6.6.1, with each method's force constants at its own minimum, for the atoms around the named group alone. In the quantity's name, M stands for an added group's central atom, A for one of the face's own atoms other than C, N, O or a chalcogen, and Hal for a halogen. A mean is over r²SCAN+rVV10's modes of that motion, by our code's assignment, whatever their phase or intensity, so neither it nor a highest mode need be where a member's band peaks. The other methods' modes are matched to those. Anharmonicity, which these values lack, lowers a stretch of H by about 4%, or more if it's hydrogen-bonded. Against 27 measured bands of groups on oxides and nitrides, mostly as powders or films, r²SCAN+rVV10's wavenumbers (with anharmonicity for stretches of H, and otherwise harmonic) are a median 1.5% off, or 27 cm⁻¹, with 11 too high. 25 are within 6%, and the worst is 9% off. Of 24 differences of 20 cm⁻¹ or more between like bands, 19 have the right sign, and their median error is 60%. 2 more measured bands couldn't be matched with a calculated one. 1 hadn't finished, and couldn't turn the verdict. That missed our marks, which were a median of 2.5%, nine in ten within 6%, four signs in five, and differences to 50%."], "members": [{"member": "Cl", "note": "Here it's the mean N–H stretch of weakly hydrogen-bonded NH₂ on Hf and Si.", "r²SCAN+rVV10": 3438.0, "rev-vdW-DF2": 3326.0, "PBEsol": 3335.0, "HSE06-D3(BJ)": 3486.0}, {"member": "NEtMe", "note": "Here it's the mean N–H stretch of weakly hydrogen-bonded NH₂ on Hf and Si.", "r²SCAN+rVV10": 3381.0, "rev-vdW-DF2": 3252.0, "PBEsol": 3209.0}], "agreement": {"margin": 10.0, "all methods": {"on_each_member's_sign": {"agree": 2, "disagree": 0}, "on_each_pair's_order": {"agree": 1, "disagree": 0}}, "rev-vdW-DF2 against r²SCAN+rVV10": {"on_each_member's_sign": {"agree": 2, "disagree": 0}, "on_each_pair's_order": {"agree": 1, "disagree": 0}, "mean_difference": -120.0, "mean_absolute_difference_as_percent_of_the_mean_size": 3.5, "mean_absolute_difference_in_changes_between_members_as_percent_of_their_mean_size": 29.8}, "PBEsol against r²SCAN+rVV10": {"on_each_member's_sign": {"agree": 2, "disagree": 0}, "on_each_pair's_order": {"agree": 1, "disagree": 0}, "mean_difference": -138.0, "mean_absolute_difference_as_percent_of_the_mean_size": 4.0, "mean_absolute_difference_in_changes_between_members_as_percent_of_their_mean_size": 121.1}}}, {"quantity": "the harmonic wavenumber of the mean N–H stretch of NH on A and M, after the step, in cm⁻¹", "methods_and_checks": ["Plane-wave PAW DFT on slabs in VASP 6.6.1, with each method's force constants at its own minimum, for the atoms around the named group alone. In the quantity's name, M stands for an added group's central atom, A for one of the face's own atoms other than C, N, O or a chalcogen, and Hal for a halogen. A mean is over r²SCAN+rVV10's modes of that motion, by our code's assignment, whatever their phase or intensity, so neither it nor a highest mode need be where a member's band peaks. The other methods' modes are matched to those. Anharmonicity, which these values lack, lowers a stretch of H by about 4%, or more if it's hydrogen-bonded. Against 27 measured bands of groups on oxides and nitrides, mostly as powders or films, r²SCAN+rVV10's wavenumbers (with anharmonicity for stretches of H, and otherwise harmonic) are a median 1.5% off, or 27 cm⁻¹, with 11 too high. 25 are within 6%, and the worst is 9% off. Of 24 differences of 20 cm⁻¹ or more between like bands, 19 have the right sign, and their median error is 60%. 2 more measured bands couldn't be matched with a calculated one. 1 hadn't finished, and couldn't turn the verdict. That missed our marks, which were a median of 2.5%, nine in ten within 6%, four signs in five, and differences to 50%."], "members": [{"member": "Cl", "note": "Here it's the mean N–H stretch of NH on Hf and Si.", "r²SCAN+rVV10": 3396.0, "rev-vdW-DF2": 3298.0, "PBEsol": 3325.0, "HSE06-D3(BJ)": 3447.0}, {"member": "NEtMe", "note": "Here it's the mean N–H stretch of NH on Hf and Si.", "r²SCAN+rVV10": 3469.0, "rev-vdW-DF2": 3366.0, "PBEsol": 3385.0}], "agreement": {"margin": 10.0, "all methods": {"on_each_member's_sign": {"agree": 2, "disagree": 0}, "on_each_pair's_order": {"agree": 1, "disagree": 0}}, "rev-vdW-DF2 against r²SCAN+rVV10": {"on_each_member's_sign": {"agree": 2, "disagree": 0}, "on_each_pair's_order": {"agree": 1, "disagree": 0}, "mean_difference": -100.0, "mean_absolute_difference_as_percent_of_the_mean_size": 2.9, "mean_absolute_difference_in_changes_between_members_as_percent_of_their_mean_size": 6.8}, "PBEsol against r²SCAN+rVV10": {"on_each_member's_sign": {"agree": 2, "disagree": 0}, "on_each_pair's_order": {"agree": 1, "disagree": 0}, "mean_difference": -77.5, "mean_absolute_difference_as_percent_of_the_mean_size": 2.3, "mean_absolute_difference_in_changes_between_members_as_percent_of_their_mean_size": 17.8}}}, {"quantity": "the harmonic wavenumber of the mean scissor of NH₂ on A and M, after the step, in cm⁻¹", "methods_and_checks": ["Plane-wave PAW DFT on slabs in VASP 6.6.1, with each method's force constants at its own minimum, for the atoms around the named group alone. In the quantity's name, M stands for an added group's central atom, A for one of the face's own atoms other than C, N, O or a chalcogen, and Hal for a halogen. A mean is over r²SCAN+rVV10's modes of that motion, by our code's assignment, whatever their phase or intensity, so neither it nor a highest mode need be where a member's band peaks. The other methods' modes are matched to those. Anharmonicity, which these values lack, lowers a stretch of H by about 4%, or more if it's hydrogen-bonded. Against 27 measured bands of groups on oxides and nitrides, mostly as powders or films, r²SCAN+rVV10's wavenumbers (with anharmonicity for stretches of H, and otherwise harmonic) are a median 1.5% off, or 27 cm⁻¹, with 11 too high. 25 are within 6%, and the worst is 9% off. Of 24 differences of 20 cm⁻¹ or more between like bands, 19 have the right sign, and their median error is 60%. 2 more measured bands couldn't be matched with a calculated one. 1 hadn't finished, and couldn't turn the verdict. That missed our marks, which were a median of 2.5%, nine in ten within 6%, four signs in five, and differences to 50%."], "members": [{"member": "Cl", "note": "Here it's the mean scissor of NH₂ on Hf and Si.", "r²SCAN+rVV10": 1567.0, "rev-vdW-DF2": 1525.0, "PBEsol": 1497.0, "HSE06-D3(BJ)": 1574.0}, {"member": "NEtMe", "note": "Here it's the mean scissor of NH₂ on Hf and Si.", "r²SCAN+rVV10": 1602.0, "rev-vdW-DF2": 1562.0, "PBEsol": 1537.0}], "agreement": {"margin": 10.0, "all methods": {"on_each_member's_sign": {"agree": 2, "disagree": 0}, "on_each_pair's_order": {"agree": 1, "disagree": 0}}, "rev-vdW-DF2 against r²SCAN+rVV10": {"on_each_member's_sign": {"agree": 2, "disagree": 0}, "on_each_pair's_order": {"agree": 1, "disagree": 0}, "mean_difference": -41.0, "mean_absolute_difference_as_percent_of_the_mean_size": 2.6, "mean_absolute_difference_in_changes_between_members_as_percent_of_their_mean_size": 5.7}, "PBEsol against r²SCAN+rVV10": {"on_each_member's_sign": {"agree": 2, "disagree": 0}, "on_each_pair's_order": {"agree": 1, "disagree": 0}, "mean_difference": -67.5, "mean_absolute_difference_as_percent_of_the_mean_size": 4.3, "mean_absolute_difference_in_changes_between_members_as_percent_of_their_mean_size": 14.3}}}, {"quantity": "the harmonic wavenumber of the highest heavy-atom stretch of NH₂ on A and M, after the step, in cm⁻¹", "methods_and_checks": ["Plane-wave PAW DFT on slabs in VASP 6.6.1, with each method's force constants at its own minimum, for the atoms around the named group alone. In the quantity's name, M stands for an added group's central atom, A for one of the face's own atoms other than C, N, O or a chalcogen, and Hal for a halogen. A mean is over r²SCAN+rVV10's modes of that motion, by our code's assignment, whatever their phase or intensity, so neither it nor a highest mode need be where a member's band peaks. The other methods' modes are matched to those. Anharmonicity, which these values lack, lowers a stretch of H by about 4%, or more if it's hydrogen-bonded. Against 27 measured bands of groups on oxides and nitrides, mostly as powders or films, r²SCAN+rVV10's wavenumbers (with anharmonicity for stretches of H, and otherwise harmonic) are a median 1.5% off, or 27 cm⁻¹, with 11 too high. 25 are within 6%, and the worst is 9% off. Of 24 differences of 20 cm⁻¹ or more between like bands, 19 have the right sign, and their median error is 60%. 2 more measured bands couldn't be matched with a calculated one. 1 hadn't finished, and couldn't turn the verdict. That missed our marks, which were a median of 2.5%, nine in ten within 6%, four signs in five, and differences to 50%."], "members": [{"member": "Cl", "note": "Here it's the highest heavy-atom stretch of NH₂ on Hf and Si.", "r²SCAN+rVV10": 842.0, "rev-vdW-DF2": 815.0, "PBEsol": 823.0, "HSE06-D3(BJ)": 845.0}, {"member": "NEtMe", "note": "Here it's the highest heavy-atom stretch of NH₂ on Hf and Si.", "r²SCAN+rVV10": 791.0, "rev-vdW-DF2": 766.0, "PBEsol": 783.0}], "agreement": {"margin": 10.0, "all methods": {"on_each_member's_sign": {"agree": 2, "disagree": 0}, "on_each_pair's_order": {"agree": 1, "disagree": 0}}, "rev-vdW-DF2 against r²SCAN+rVV10": {"on_each_member's_sign": {"agree": 2, "disagree": 0}, "on_each_pair's_order": {"agree": 1, "disagree": 0}, "mean_difference": -26.0, "mean_absolute_difference_as_percent_of_the_mean_size": 3.2, "mean_absolute_difference_in_changes_between_members_as_percent_of_their_mean_size": 3.9}, "PBEsol against r²SCAN+rVV10": {"on_each_member's_sign": {"agree": 2, "disagree": 0}, "on_each_pair's_order": {"agree": 1, "disagree": 0}, "mean_difference": -13.5, "mean_absolute_difference_as_percent_of_the_mean_size": 1.7, "mean_absolute_difference_in_changes_between_members_as_percent_of_their_mean_size": 21.6}}}]}